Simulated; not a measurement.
{"formula": "Fe3Pt4Ag", "space_group": "P4/mmm", "property": "Bader charges", "method": {"name": "r²SCAN, with Bader's analysis of the density", "program": "our DFT code", "known_error": "In our tests on over 100 crystals, our DFT code's and VASP's mean charges of an element differed by 0.01 e in the median, and by about 0.3 e at most, in perchlorates, where our DFT code's match a calculation with all the electrons."}, "notes": ["Sites are numbered by element in the order of the structure's list, and are given only where an element's atoms differ by 0.05 e or more.", "A Bader charge is not an oxidation state: in a salt it's usually smaller, and in an alloy it also counts how the atoms share the space.", "Our own script averages the atoms' charges, and gives any maximum of the density on a bond between two like atoms of a non-metal or metalloid to those atoms.", "Electrons between the atoms, as in an electride, count as an atom's unless the density has a maximum there.", "The values leave out spin–orbit coupling.", "The remaining notes are on the crystal's structure and ground state.", "r²SCAN puts the magnetic metals Cr, Fe and Co too low in energy beside many of their compounds, so one that has been made can seem unstable, most of all where that element is among its competing phases.", "r²SCAN can give a metal moments that are too large, or that the real one lacks, and can choose the wrong order."], "values": {"mean_charges_e": {"Fe": 0.82, "Pt": -0.67, "Ag": 0.2}, "charges_of_unlike_sites_e": {"Pt1": -0.79, "Pt2": -0.54}, "mean_basin_volumes_Å3": {"Fe": 9.9, "Pt": 17.8, "Ag": 14.8}}, "structure": {"cell": {"a": 2.761, "c": 15.198}, "sites": [["Fe", "1a", 0, 0, 0], ["Fe", "2g", 0, 0, 0.2423], ["Pt", "2h", 0.5, 0.5, 0.1206], ["Pt", "2h", 0.5, 0.5, 0.3587], ["Ag", "1b", 0, 0, 0.5]], "relaxed_in": "r²SCAN", "starting_structure": "a calculated one, made by putting other elements into a structure from the Materials Project or the Crystallography Open Database and relaxing it with the learned potential PET-OMat"}, "ground_state": {"method": "r²SCAN", "program": "our DFT code", "energy_above_hull_meV_per_atom": 13, "magnetic_order": "ferromagnetic"}, "run_times": {"this_property": ["Our DFT code, r²SCAN single point with Bader charges (8 atoms, 784 k-points, spin-polarised): 95 s on 4 vCPUs (AMD EPYC)."]}}